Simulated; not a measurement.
{"formula": "CdS", "space_group": "F-43m", "property": "the elastic constants, and the bulk, shear and Young's moduli", "method": {"name": "small strains, starting from the crystal as relaxed in PBE+D3", "program": "our DFT code", "run_in": "PBE+D3", "as_run": ["Our DFT code strained the relaxed crystal, in PBE+D3."], "in_general": "The cell is strained slightly along each independent direction, its atoms are relaxed, and the elastic constants are read from the stresses, in the ground state's own method and magnetic order. The moduli are Hill's means for a dense polycrystal at 0 K. They say how a perfect crystal gives at first, and nothing of when it yields or breaks. Our DFT code, VASP or ABINIT gives the forces and stresses, and our own scripts fit the constants to them. Outside our DFT code they also relax the atoms, and they correct VASP's stress for its cutoff."}, "notes": ["Our DFT code strained the relaxed crystal, in PBE+D3."], "structure": {"cell": {"a": 5.853}, "sites": [["Cd", "4a", 0, 0, 0], ["S", "4c", 0.25, 0.25, 0.25]], "relaxed_in": "PBE+D3", "starting_structure": "a measured one from the Crystallography Open Database"}, "values": {"bulk_modulus_in_GPa": 59, "shear_modulus_in_GPa": 16, "Young's_modulus_in_GPa": 44}, "notes_on_the_results": {"notes": ["Elastic constants in GPa (atoms relaxed under strains of about 1%): C₁₁ = 70.1, C₁₂ = 53.2, C₄₄ = 24.3.", "A polycrystal, by Hill's mean: bulk modulus 58.9 GPa, shear modulus 15.9 GPa, Young's modulus 43.9 GPa, Poisson's ratio 0.38."]}, "run_times": {"this_calculation": ["Our DFT code, PBE+D3 relaxation in a fixed cell for the elastic constants, 2 runs (2 atoms, 7×7×7 k-mesh, 3 steps): 6 to 7 s each on 4 vCPUs (Intel Xeon)."]}}